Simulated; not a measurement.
{"film": "amorphous InGaZnO₄ (cooled at 3 K/ps)", "defect": "one H in an oxygen vacancy", "method": "Plane-wave PAW DFT in VASP 6.6.1, with the potentials In_d, Ga_d_GW, Zn, O and H, at 450 eV, in a periodic amorphous cell of about 72 metal atoms, made self-consistent at the one k-point (¼, ¼, ¼). Each run begins with a rough one in PBEsol, which in a charged cell gives a BRMIX warning, as it starts from neutral atoms. Every run is a single point at a structure that r²SCAN relaxed in our DFT code, in a cell that a learned potential had quenched. A defect's structure is a minimum from a search about one site. It needn't be the lowest there, nor its charge the stable one. The cell has one defect for about 100 O, and a uniform background cancels any charge. Its O are matched to the perfect film's by the least movement, which also names any vacant site, and a distance from the defect is from the nearest of that site and its H. r²SCAN and LAK are meta-GGAs, and HSE06 is a screened hybrid. A quadrupole coupling, as NMR sees it, is C_Q = eQV_zz/h, where V_zz is the largest principal value in size of the electric field gradient at the nucleus, with the atoms at rest and no spin. η is that tensor's asymmetry, from 0 to 1, and near 1 the sign of C_Q means little. Q is 2.85783 for ²H, −25.58 for ¹⁷O, 772 for ¹¹⁵In, 107 for ⁷¹Ga and 122 for ⁶⁷Zn, in mb (Pyykkö, Mol. Phys. 116, 1328, 2018), the last good to 8%. The cores are frozen, so their polarisation is left out. The atoms described are any H, any hydroxyl's O, the nearest metal to any H on metal and, where electrons are trapped, the nearby metal or pair of metals whose spheres gain most s electrons in r²SCAN. Beside an H, those must also match the metals that hold the electrons in our DFT code. If that leaves no O or no metal, the most changed one is added, which is that within 4 Å whose 1s level the defect moves most, up or down. In, Ga and Zn count as bonded to O within 2.65, 2.35 and 2.5 Å, and to H within 2.45, 2.2 and 2.25, and H to O within 1.3.", "film's_making": "The film is modelled by 8 cubic, periodic and stoichiometric cells of 168 atoms, with no surface and no hydrogen of their own. A learned potential cooled each from a melt, at 3 K/ps from 1,900 to 700 K, at no pressure. r²SCAN relaxed the cells to zero pressure, though a cube keeps a shear stress of about 1 GPa, and aged them: it put a vacancy (neutral, and +2) or a proton at each O, or a hydride beside each metal atom, relaxed, undid that and relaxed again, and kept any form that was over 0.04 eV lower with no O–O or metal–metal bond. A wider search can still find lower ones. A sputtered or ALD film isn't made so, and its structure may differ.", "known_errors": "Against PySCF's r²SCAN with all electrons in 11 small molecules, the gradients at In, Ga and Zn were on average 10 to 12% too small with the usual potentials, and 2 to 4% with semicore ones, which free the next s and p shells. With either they were about 4% too small at O, and 3% too large at H. In four cells of amorphous InGaZnO₄, semicore potentials raised In's by 10%, Ga's by 9% and Zn's by 4%. No value here is corrected for that. In five defects' cells with the usual potentials, a cutoff of 600 eV or four k-points moved an element's in r²SCAN by under 1% on average. No larger cell was tried, and no second code has repeated a film.", "lab_check": "Against seven measured couplings of Zn, Ga and O in crystalline oxides and hydroxides, r²SCAN's median miss was 20%, which misses our bar of 15%, LAK's 20% and HSE06's 18%. r²SCAN's were 20 to 26% too small at three Ga, 43% at the one Zn, and up to 17% too large at three O. With semicore potentials, which we tried afterwards, its median miss was 18%. We found none at In or H, or in a film.", "series": "Quadrupole couplings: single H atoms in oxygen vacancies in amorphous InGaZnO₄ (cooled at 3 K/ps)", "cell": {"name": "cell 1, site 120, from a later search", "atoms_with_no_defect": "In24 Ga24 Zn24 O96", "side_Å": 12.86, "film's_density_g/cm³": 5.88}, "charge": "−1", "hydrogen_is": "H on metal", "metals_about_the_vacant_site_in_the_perfect_film": "InGaZn2", "atoms_within_4_Å_of_the_defect_or_described_below,_by_their_numbers_in_this_cell,_xyz_in_Å": "the vacant site: -1.97 0.91 0.49; H 167: 0.00 0.00 0.00; Ga 40: -2.49 -0.61 -0.19; Zn 59: -2.67 0.35 2.02; Zn 62: 1.67 -0.54 -0.49; In 11: 0.24 1.32 1.39; Zn 70: -1.55 2.44 -1.19; O 117: 2.20 1.12 0.58; O 156: -0.82 0.97 -2.21; O 86: -0.64 -0.11 2.59; Ga 27: -0.48 -0.78 -2.59; O 103: 1.75 -1.83 1.06; O 119: -1.63 -1.70 -1.49; O 134: -0.17 3.03 0.14; O 80: -3.44 2.84 -0.96; O 132: 1.28 -1.26 -2.23; Zn 66: -4.67 1.32 -0.45; O 135: -2.35 3.49 1.95; O 107: -2.00 -2.12 1.00; In 14: -0.02 -2.11 2.25; O 108: -4.26 -0.57 -1.08; O 165: -4.92 2.31 1.19; Ga 28: -3.72 3.78 0.69; Zn 71: 1.91 2.78 -0.35; O 150: -2.59 1.40 3.81; O 88: -3.90 -0.87 2.93; In 1: -1.14 -3.44 -0.35; In 20: 3.45 -0.61 1.67; Ga 30: -0.86 4.63 0.92; O 140: 3.91 -0.68 -0.41", "about_this_form": ["A wider search in r²SCAN has since found a lower form at this site and charge.", "Its H is bonded as at charge +1, and metals nearby trap the two further electrons. Except in Ga-rich films with no In, such forms nearly always lie over their site's form at +1 in HSE06, even with the Fermi level at the conduction edge."], "nuclei": [{"nucleus": "²H of atom 167", "is": "an H on metal", "neighbours_(and_how_many_O_each_metal_has)": "Zn at 1.82 Å (4 O), In at 1.93 Å (4 O); nearest O at 2.53 and 2.54 Å", "C_Q_MHz": {"r²SCAN": -0.03, "LAK": -0.031, "HSE06": -0.031}, "η": {"r²SCAN": 0.82, "LAK": 0.83, "HSE06": 0.83}}, {"nucleus": "¹⁷O of atom 86", "is": "the most changed O within 4 Å", "neighbours_(and_how_many_O_each_metal_has)": "Zn at 1.92 Å (4 O), In at 2.07 Å (4 O), In at 2.12 Å (6 O), Zn at 2.16 Å (3 O)", "from_the_defect_Å": 2.67, "in_the_perfect_film": "Zn at 1.89 Å (4 O), In at 2.04 Å (6 O), In at 2.04 Å (5 O)", "moved_from_there_Å": 0.37, "in_the_perfect_film_in_r²SCAN": {"C_Q_MHz": 5.73, "η": 0.32}, "C_Q_MHz": {"r²SCAN": -2.78, "LAK": -2.6, "HSE06": -2.95}, "η": {"r²SCAN": 0.65, "LAK": 0.62, "HSE06": 0.67}}, {"nucleus": "⁶⁷Zn of atom 62", "is": "the nearest metal to an H on metal", "neighbours": "O at 1.93, 2.02, 2.04 and 2.25 Å; H at 1.82 Å; nearest metal In at 2.80 Å", "from_the_defect_Å": 1.82, "in_the_perfect_film": "O at 1.89, 1.90, 2.03 and 2.06 Å; nearest metal In at 2.89 Å", "moved_from_there_Å": 0.27, "in_the_perfect_film_in_r²SCAN": {"C_Q_MHz": -23.6, "η": 0.82}, "C_Q_MHz": {"r²SCAN": -18.8, "LAK": -18.9, "HSE06": -19.5}, "η": {"r²SCAN": 0.18, "LAK": 0.2, "HSE06": 0.18}}, {"nucleus": "⁷¹Ga of atom 40", "is": "a metal with a share of the trapped electrons", "neighbours": "O at 1.90, 1.98 and 1.98 Å; nearest metal Zn at 2.42 Å", "from_the_defect_Å": 1.75, "in_the_perfect_film": "O at 1.84, 1.85, 1.85 and 1.87 Å; nearest metal Zn at 2.96 Å", "moved_from_there_Å": 0.17, "s_electrons_gained_in_r²SCAN": 0.14, "in_the_perfect_film_in_r²SCAN": {"C_Q_MHz": 25.0, "η": 0.29}, "C_Q_MHz": {"r²SCAN": -32.8, "LAK": -34.1, "HSE06": -34.2}, "η": {"r²SCAN": 0.88, "LAK": 0.85, "HSE06": 0.85}}, {"nucleus": "⁶⁷Zn of atom 59", "is": "a metal with a share of the trapped electrons", "neighbours": "O at 1.96, 2.07 and 2.16 Å; nearest metal Ga at 2.42 Å", "from_the_defect_Å": 1.78, "in_the_perfect_film": "O at 1.97, 1.97, 2.04 and 2.07 Å; nearest metal In at 2.89 Å", "moved_from_there_Å": 0.85, "s_electrons_gained_in_r²SCAN": 0.08, "in_the_perfect_film_in_r²SCAN": {"C_Q_MHz": -15.6, "η": 0.6}, "C_Q_MHz": {"r²SCAN": 23.3, "LAK": 24.1, "HSE06": 24.4}, "η": {"r²SCAN": 0.69, "LAK": 0.74, "HSE06": 0.74}}], "other_atoms_within_4_Å": {"columns": "the atom (and its neighbours), its distance from the defect in Å, C_Q in MHz in the perfect film in r²SCAN, the same here in r²SCAN, LAK and HSE06, and η here in r²SCAN", "rows": ["In 11 (4 O and 1 H, was 5 O) 1.93 -195 247 247 261 0.29", "Zn 70 (4 O, was 5 O) 2.31 -12.2 22.1 22.5 22.3 0.56", "O 117 (In2Zn2, was InZn2) 2.53 3.49 -3.37 -3.24 -3.46 0.78", "O 156 (InGaZn) 2.54 4.70 5.21 4.81 5.43 0.75", "Ga 27 (4 O) 2.75 -9.3 -8.4 -8.4 -8.7 0.68", "O 103 (In2Zn2) 2.75 1.43 -1.82 -1.66 -2.00 0.93", "O 119 (InGa2) 2.78 4.34 4.24 3.99 4.42 0.25", "O 134 (InGaZn2) 2.80 -2.41 2.21 2.10 2.28 0.82", "O 80 (InGaZn2) 2.83 -2.01 -1.39 -1.35 -1.47 0.94", "O 132 (GaZn3) 2.87 2.21 2.19 2.11 2.27 0.13", "Zn 66 (4 O) 2.89 -17.4 -20.7 -20.9 -21.7 0.20", "O 135 (Ga3) 2.99 4.54 4.73 4.48 4.89 0.69", "O 107 (In3Ga) 3.08 2.09 -1.61 -1.53 -1.68 0.57", "In 14 (6 O) 3.08 211 101 102 107 0.74", "O 108 (In2GaZn, was InGaZn) 3.15 -3.87 3.04 2.72 3.24 0.72", "O 165 (InGaZn, was InGaZn2) 3.34 -1.14 4.45 4.19 4.67 0.60", "Ga 28 (5 O) 3.37 10.2 -5.2 -5.2 -5.4 0.44", "Zn 71 (4 O) 3.39 -24.0 -24.6 -24.9 -25.8 0.69", "O 150 (InGaZn2) 3.41 2.39 1.91 1.79 2.00 0.59", "O 88 (In2Zn) 3.59 4.29 3.96 3.55 4.22 0.83", "In 1 (5 O, was 6 O) 3.65 -193 -270 -267 -285 0.39", "In 20 (6 O, was 5 O) 3.89 372 320 316 335 0.39", "Ga 30 (5 O) 3.91 13.6 -12.9 -13.0 -13.4 0.73", "O 140 (InGaZn2) 3.99 1.82 1.77 1.59 1.93 0.58"]}, "run_times": ["r²SCAN ground state, with core levels and field gradients, in VASP, 2 runs (168 atoms): 422 to 471 s each on 16 vCPUs (AMD EPYC, Intel Xeon).", "LAK ground state, with core levels and field gradients, in VASP (168 atoms): 1,113 s on 16 vCPUs (Intel Xeon).", "HSE06 ground state, with core levels and field gradients, in VASP (168 atoms): 3,634 s on 16 vCPUs (Intel Xeon)."]}